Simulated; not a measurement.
{"formula": "Y4Se3S2", "space_group": "C2/m", "property": "plasma frequency and Fermi velocity", "method": {"name": "r²SCAN+rVV10", "program": "The DFT code and BoltzTraP2 26.3.1", "known_error": "In our tests on 28 metals, its plasma frequencies missed the measured ones by 13% in the median and were mostly too high, most of all in the magnets Fe and FeSn, at 1.7 and 2.6 times the measured."}, "notes": ["BoltzTraP2 interpolated the bands from 1909 irreducible k-points. The sums over the Fermi surface are at 300 K, without spin–orbit coupling. The plasma frequency is Drude's, unscreened. All electrons are taken to have one mean free path λ, which isn't calculated. Correlations that make electrons heavier are left out."], "structure": {"cell": {"a": 13.355, "b": 4.028, "c": 9.906, "beta": 121.43}, "sites": [["Y", "4i", 0.2072, 0, 0.3132], ["Y", "4i", 0.4055, 0, 0.1073], ["Se", "2a", 0, 0, 0], ["Se", "4i", 0.1928, 0, 0.7913], ["S", "4i", 0.3916, 0, 0.6096]], "relaxed_in": "r²SCAN+rVV10", "starting_structure": "a calculated one from the Alexandria database"}, "values": {"plasma_frequency_eV": 3.39, "rms_fermi_velocity_1e5_m_per_s": 5.73, "resistivity_times_mean_free_path_1e-16_ohm_m2": 25.7, "lowest_plasma_frequency_eV": 2.96, "highest_plasma_frequency_eV": 3.78, "resistivity_times_mean_free_path_along_best_axis_1e-16_ohm_m2": 21.5, "resistivity_times_mean_free_path_along_worst_axis_1e-16_ohm_m2": 32.2}, "ground_state": {"method": "r²SCAN+rVV10", "program": "dft", "energy_above_hull_meV_per_atom": 36, "magnetic_order": "none"}, "notes_on_the_results": {"notes": ["The plasma frequency is 3.78 eV along b, 3.38 at 9° from the normal to the bc plane and 2.96 at 9° from c, with a root mean square of 3.39. On their own k-mesh, these sums have 0.34 states per eV and atom at the Fermi level.", "The resistivity times λ is 21.5 × 10⁻¹⁶ Ω m² along b, 25.6 at 12° from the normal to the bc plane and 32.2 at 12° from c, with a harmonic mean of 25.7."]}, "run_times": {"this_property": ["r²SCAN+rVV10 single point with band energies, 7 runs (9 atoms, 200 k-points): from 10 s (bands at 88 k-points) to 28 s (bands at 1,909 k-points) on 16 vCPUs (AMD EPYC), summing to 1.9 min.", "BoltzTraP2, band interpolation and Boltzmann transport, 4 runs (9 atoms): from 3 s (4 bands, 263 irreducible k-points) to 17 s (4 bands, 1,909 irreducible k-points) on 4 vCPUs (AMD EPYC), summing to 29 s.", "Together these used 33 vCPU-minutes."]}}